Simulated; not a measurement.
{"film": "Ni", "face": "Ni(111)", "precursor": "Ni(EtCp)2", "co_reactants": ["(CH3)2NNH2"], "abbreviations": {"EtCpH": "1-ethylcyclopentadiene, C7H10", "EtCp": "ethylcyclopentadienyl, C7H9"}, "about": "A calculated cycle of thermal atomic layer deposition (ALD), in growth on one face of the film itself, so it says nothing of nucleation on another material. Its values are calculated, and use a measurement only where they say so. The precursor and the process may never have been tried, and volatility wasn't calculated. * marks an adsorbed species, (g) a gas and (s) a solid. Formulas show which atoms are joined, and no multiple bonds.", "caveat": "In rev-vdW-DF2's tests of this slab with Cl, CO and an adatom, a finer k-mesh than the energies' moved an energy of adsorption by up to 0.01 eV (0.8%), a wider cell (where the site was the same) by 0.007 eV (0.4%), and more held layers by 0.01 eV (0.6%), where the percentages are of those energies' mean size. r²SCAN+rVV10 makes the clean slab a stronger magnet than rev-vdW-DF2 does (0.81 μB an atom against 0.65), and can stand apart on it: counted from CH₄ and H₂, it puts a C atom 0.48 eV higher, against at most 0.13 on the pure metals without spin.", "series": ["Thermal ALD on Ni(111) with (CH3)2NNH2, in which the metal's precursor changes", "Thermal ALD on Ni(111) from Ni(EtCp)2, in which the co-reactant changes", "Thermal ALD from Ni(EtCp)2 and (CH3)2NNH2, in which the film or its face changes"], "conditions": "Ni(EtCp)2 at 10 Pa for 2 s, then (CH3)2NNH2 at 100 Pa for 10 s, each followed by 5 s in vacuum.", "method": {"slab": "The slab was cut from the crystal at rev-vdW-DF2's lattice (a = 3.497 Å), and is 6.1 Å thick, with its lowest 50% of atoms held. It's a magnet in rev-vdW-DF2, with up to 0.7 μB on an atom, and the learned potentials that proposed its structures take no spin.", "dft": "Plane-wave PAW DFT in our DFT code. Each adsorbed fragment and each step was calculated alone on a slab about 11 to 14 Å wide. Learned potentials proposed poses and paths, and rev-vdW-DF2 gave the structures and the adsorbates' harmonic vibrations. r²SCAN+rVV10, optB88-vdW and RPBE are single points on those. optB88-vdW is close kin to rev-vdW-DF2, so their agreement shows little. RPBE has no dispersion, and can leave a molecule unbound on those structures, which acts as a false barrier to its landing, so its kinetics means little for bulky precursors.", "network": "The steps were listed by rule: the loss of each ligand, the scissions of small fragments, chosen transfers of H and of ligands, and the ways to volatile products. A step outside that list may be faster. A metal complex or silane that any of our cycles doses is taken only in the pose in which it lands, even where a step makes it on the face. Some have a form that is lower by 0.2 to about 2 eV, so such a step can be far too slow. A larger ligand breaks down only by the one or two routes that a rough search with the learned potential PET-MAD found easiest, and takes H in one order. That choice matters: for one Ru precursor, adding other cycles' carbon fragments cut the growth 7 to 600 times, and the precursor's own deposition thousands of times.", "rates": "Harmonic transition-state theory, on the adsorbates' own modes less a saddle's lowest, with those under 50 cm⁻¹ raised to that, and ideal gases with their full entropy. There's no tunnelling, and equivalent paths count once. Diffusion and a molecule's landing in its adsorbed state are assumed to have no barrier. An atom joins or leaves a solid, with no barrier, as a bare adatom. On a flat face a lone one usually lies well above the solid, so the last ligand may leave more easily at a real step or island. A metal atom can also do so with one of the face's O, as at a kink, and in a further run with one halogen. Either can give etching, which may or may not be real. Where DFT's layers of a compound film's own elements, or of Al or Zn, gather into islands, atoms also pass straight between those and the solids, which can speed etching as well as growth, though a step's values are a lone adatom's. Other atoms first have to leave theirs.", "simulation": "Our own mean-field rate equations, with 15 sites a nm² and nothing fitted to measurements, ran from the clean face for up to 100 cycles. Residues can go on building up for thousands, so even a growth that isn't marked as still changing may later fall, or stop. By-products never return, one with a metal, Si or B but no C or H leaves no faster than its vapour pressure in that functional allows (where it isn't also a reactant, and the calculated solids and 100 Pa of O2 can make it up; RPBE's is often many powers of ten above the others', and can give false etching), and the face keeps its structure. In a cycle, residues stay on top and block the face, and a solid that their chemical potentials favour is only noted. The precursor was also run by itself, on the steps that all its cycles on this face share, and once more with its metal's carbides, nitrides, oxides and phosphides free to grow and one atomic layer of the film within reach. Any carbon of its own can also become graphite, with no barrier, in a third such run, and in no other. In those three its own O, and its N except on a nitride, are crowded as its other fragments are. No other solid has a surface of its own, so the model can miss the growth of an oxide that ends a real window. The cycles ended sooner only where they repeated exactly, or were very slow to integrate. Any others are marked as still changing if their deposit varied by over 5% plus 0.005 atoms a nm² in the last 30, unless they swing. A swing's mean can depend on the time steps. Bare foreign adatoms that are under 1e-20 a site name no solid, unless the face also holds islands of them, or bare carbon chains.", "crowding": "A fragment's binding weakens as in DFT's layers of it, or of one with the same two or more atoms other than H, and steeply beyond the densest, which a small cell can make too sharp for a large ligand. Any other, and NH3, is raised by the layer's spreading pressure times its van der Waals footprint, and if it's volatile by at most its binding. Any attraction in DFT's layers is left out, unless single atoms gather into islands. A gas with a calculated vapour pressure counts as volatile above 1e-4 Pa, a sharp switch that can itself start or stop the growth. Only this cycle's own layers lend their curves, so another cycle on this face may crowd the same fragment differently. A molecule that may lie on top of the layer takes almost no room, so one that evaporates slowly can pile up past a layer. A metal complex's saddle is raised as its reactants are, and any other by the mean of its two sides. There are no hydrogen bonds between unlike species, so NH3 and H2O are hindered too much. In 5678 of our rev-vdW-DF2 calculations of a fragment or a saddle in a layer of another, made after this rule was chosen, the mean rise was 0.52 eV, and 0.80 eV by this rule, whose mean error was 0.50 eV (77% of the rises' mean size). 40% of those layers were of O, CO, Cl or F, and 75% on pure metals. A full layer can jam, since a step's products need their whole size in it, which can give a false lack of growth. Growth can be very sensitive to those sizes: making one residue 7% smaller cut one cycle's a hundredfold, and giving fragments that differ only in H their own sizes, in place of one, moved some onsets by over 200 K, in several functionals alike. The model also assumes that H crowds only H, that bare metal atoms crowd only each other, that a co-reactant's own O, N, halogen, Si, B, Al or Zn species crowd only each other (but for O beside a halide or oxide precursor), and that all the rest crowd each other. In DFT's layers those groups do crowd each other. The assumption stands in for a real layer's defects and for reactions on top of it, so the groups' amounts can add up to more than a real face holds. One further run has a single group. Where a layer was calculated in two cells, and its lone fragment binds more strongly in the wider one than in the narrower, that gain is left out, as is any smaller repulsion."}, "checks_against_measurements": ["This model missed our pass mark against published processes (70% of each outcome right, and temperatures within 50 K, better than guessing their median and 75% in order). So did an earlier version, whose cases guided its changes. It ran at its own doses, on flat faces, and is fitted to no case, but wasn't built blind to any. Growth counted, self-limited or not, at any temperature that the paper tried, unless one foreign solid stayed favoured. The figures are rev-vdW-DF2's. Its new cases are too few for a pass. Of 6 processes that grew the metal, it grew it in 3, but all of those are just old cases with one more dose. In 6 that grew an oxide or a nitride, it grew no metal, but nothing else either. For 7 precursors, its temperatures of decomposition were a mean 219 K from the published ones (42% of the absolute temperature; +162 K with its sign), or 120 K (23%; +40 K) if their carbon can become graphite, against 85 K for guessing their median. Many of the published ones are only upper bounds, and one is disputed. On the old cases, which are no test of the changes, it grew the metal in 19 of the 24 that did (RPBE in 4, and rev-vdW-DF2 in 2 if every adsorbate crowds every other), and wrongly in 3 of the 11 that didn't. It was off by 78 K (16%; +58 K) in 18 lowest reported temperatures of growth, against 47 K for guessing, and by 267 K (50%; +255 K) in 8 of decomposition, or 126 K (24%; +37 K) with graphite, against 86 K. Temperatures outside 50 to 650 °C count as those ends, and without graphite 9 of the 15 precursors didn't decompose below 650 °C. Most of the processes that grew the metal burn the ligands of Ru, Rh or Ir, and none confirms the model's growth from a chloride, or of a silicide or an aluminide.", "The model also missed our pass mark on published processes for Co, Cu, Ni, Pt, W and four nitrides, with no silicide or aluminide among them. They were listed beforehand, but the model was then changed after runs on closely related cycles, and a few weren't calculated. In rev-vdW-DF2 it grew the metal in 13 of 15 that did (7 if every adsorbate crowds every other, and 4 in RPBE), though two of those were only a Cu precursor's own decomposition. The count stayed at 13 until more of nitrogen's steps were added, which made it 14, but that came after these results had been seen, so the gain is no test. It grew the metal in just 2 of 12 more that had been set aside as poorer tests. It grew a conducting nitride in 2 of 10 that did, and only from 450 °C. Of 28 that gave an oxide, another nitride or nothing, it wrongly grew the conductor in 11 (4 with that crowding), and nothing in 14. With O₂ or O₃ as the only co-reactant, all 12 processes of Co, Cu, Ni and W really gave oxides, but it gave the metal in 7. It was off by a mean 122 K (23% of the absolute temperature; +89 K with its sign) in 11 lowest reported temperatures of growth, most of all on the nitrides, against 79 K for guessing their median. In 11 temperatures of decomposition, many only bounds and none on Cu or Ni, it was off by 264 K (51%; +264 K), or 135 K (26%; +84 K) with graphite, against 66 K. Those figures count as 650 °C the 2 that didn't grow below that, and the 7 that didn't decompose (1 with graphite).", "Against the tabulated enthalpies of 26 whole reactions of 12 precursors (halides, carbonyls and RuO₄), for each molecule of precursor, the mean absolute error was 1.57 eV (47% of the mean size) in rev-vdW-DF2, 1.59 (47%) in r²SCAN+rVV10, 1.94 (57%) in optB88-vdW and 1.76 (52%) in RPBE. Every one was too far uphill in every method, so the methods' spread doesn't show this error. VASP repeated three of them in all but RPBE, and was a further 0.05 to 0.36 eV uphill (2% to 13% of the error). In rev-vdW-DF2, 93 differences between them of over 0.3 eV (5.1 on average) were 15% off, and 95% had the right sign. So rev-vdW-DF2 missed our pass mark (0.5 eV and 15%). For 3 that burn two precursors' ligands, the mean absolute error was 5.53 eV (8.9% of the mean size) in rev-vdW-DF2, 4.46 (7.1%) in r²SCAN+rVV10, 5.67 (9.1%) in optB88-vdW and 4.88 (7.8%) in RPBE. So rev-vdW-DF2 missed our pass mark (the same).", "Against 15 barriers of small molecules on Ru, Rh, Ir and NiAl, derived from measurements (three are those of functionals that match molecular beams, one of them RPBE), the mean absolute error was 0.41 eV (46% of the mean size) in rev-vdW-DF2, 0.50 (55%) in r²SCAN+rVV10, 0.35 (39%) in optB88-vdW and 0.16 (18%) in RPBE. On average rev-vdW-DF2 put the 7 from the gas 0.56 eV (77%) too low, the 5 splittings on the surface 0.29 eV (31%) too low and the 3 recombinations 0.28 eV (22%) too high. In rev-vdW-DF2, 29 differences between them of over 0.2 eV (0.87 on average) were 58% off, and 86% had the right sign. So rev-vdW-DF2 missed our pass mark (0.2 eV and 25%, with differences under 50% off and 85% right in sign). RPBE met it. Trends between faces are barely tested. No measured case had a halogen, a precursor or a large ligand, or was on Mo or a silicide.", "Against 9 binding energies of H, O and small molecules on Ru, Rh and Ir, derived from measurements, the mean absolute error was 0.33 eV (29% of the mean size) in rev-vdW-DF2, 0.49 (43%) in r²SCAN+rVV10, 0.33 (29%) in optB88-vdW and 0.29 (25%) in RPBE. In rev-vdW-DF2, all of them were too strong. RPBE's error is mostly that of NH₃ and two alkanes, which it binds too weakly or not at all. In rev-vdW-DF2, 7 differences between them of over 0.2 eV (0.61 on average) were 25% off, and 100% had the right sign. So rev-vdW-DF2 missed our pass mark (0.2 eV and 25%, with differences under 50% off and 85% right in sign). Trends between faces are barely tested. No measured case had a halogen, a precursor or a large ligand, or was on Mo or a compound."], "this_network": {"fragments": 77, "steps": {"with a saddle": 114, "with an estimated top": 3}, "layers": 12}, "how_steps_are_given": "Each functional's list is the reaction energy and the barrier (electronic, in eV), and log10 of the rate constant per second at 200, 300 and 400 °C. All are for the bare face, and count from reactants that lie apart, so crowding changes them. A rate is the constant times each reactant's coverage, and a landing's is for one site at its dose's pressure. The bonds and the prefactor are rev-vdW-DF2's, and the prefactor goes with the electronic barrier at 300 °C. The lists of fastest steps rank only scissions, chosen transfers and desorption, and not additions or most other reverse steps, which may be faster.", "cycle": {"simulation": "rev-vdW-DF2's at 400 °C", "outcome": "no growth of Ni, with solid C favoured", "route": "A closed route for one unit of film, which doesn't run at any useful rate. It's pieced together from the commonest steps in any of that simulation's cycles, with a preference for taking up a co-reactant and for ordinary by-products.", "net": {"reaction": "Ni(EtCp)2(g) + 5/3 (CH3)2NNH2(g) → Ni(s) + 7 C2H4(g) + 10/3 HCN(g)", "electronic energy, and free energy at 200, 300 and 400 °C with each gas at 1 bar, in eV": {"rev-vdW-DF2": [6.41, -0.32, -1.57, -2.8], "r²SCAN+rVV10": [7.39, 0.66, -0.59, -1.82], "optB88-vdW": [5.85, -0.89, -2.13, -3.36], "RPBE": [4.12, -2.61, -3.85, -5.08]}, "agreement": "The functionals agree on the sign at 300 °C, where they differ by up to 3.26 eV, or 160% of its mean size.", "by_other_methods": {"about": "Enthalpy at 298 K, partly from measurement. The gases and the solid's free atoms are in each method, in Gaussians, with rev-vdW-DF2's vibrations. The atoms condense by their elements' measured enthalpies of sublimation (CRC Handbook, 2000), and a compound forms from its elements in rev-vdW-DF2. It has no spin–orbit coupling, whose lowering of a heavy atom would put deposition further downhill. No rate or simulation uses it. Against the tabulated enthalpies of 12 reductions of gaseous halides and oxides by H₂, the mean absolute error was 0.46 eV (20% of the mean size) in ωB97M-V, 0.55 (23%) in ωB97M(2) and 0.35 (15%) in CCSD(T). So ωB97M-V missed our pass mark (0.5 eV and 15%). On the 26 reactions by which the slabs' methods were checked, the mean absolute error was 0.72 eV (21% of the mean size) in ωB97M-V, 0.85 (25%) in ωB97M(2) and 0.32 (9.4%) in CCSD(T). On the 3 that burn ligands, the mean absolute error was 1.68 eV (2.7% of the mean size) in ωB97M-V, 1.68 (2.7%) in ωB97M(2) and 0.32 (2.1%) in CCSD(T) (on the 1 that gave a value). No scored case had Rh or Ir. The double hybrid ωB97M(2) can break down on Ni and Co complexes: it gives 4.0 eV for Ni(CO)4 → Ni + 4 CO, over twice CCSD(T)'s 1.9. No scored case had Co.", "enthalpy_at_25_°C_eV": {"ωB97M-V": 5.09, "ωB97M(2)": 5.87}}}, "doses": [{"dose": "Ni(EtCp)2", "sum": "Ni(EtCp)2(g) + 10 CCHCHCHC* → Ni(s) + 10 CCHCCHC* + 7 C2H4(g)", "steps": [{"step": "Ni(EtCp)2(g) → Ni(EtCp)2*", "rev-vdW-DF2": [-2.01, 0.0, 3.7, 3.7, 3.6], "r²SCAN+rVV10": [-1.93, 0.0, 3.7, 3.7, 3.6], "optB88-vdW": [-2.01, 0.0, 3.7, 3.7, 3.6], "RPBE": [0.13, 0.13, -4.0, -3.6, -3.4]}, {"step": "Ni(EtCp)2* → Ni(cyclo[C(CHCH3)CHCHCHCH])(EtCp)* + H*", "rev-vdW-DF2": [-1.76, 0.45, 9.6, 10.2, 10.7], "r²SCAN+rVV10": [-1.85, 0.47, 9.5, 10.1, 10.6], "optB88-vdW": [-1.5, 0.59, 8.2, 9.1, 9.7], "RPBE": [-0.08, 0.79, 6.1, 7.3, 8.2], "bonds_at_the_saddle": "C–H 1.46 Å", "log10_prefactor": 14.2}, {"step": "Ni(cyclo[C(CHCH3)CHCHCHCH])(EtCp)* → Ni(EtCp)* + cyclo[C(CHCH3)CHCHCHCH]*", "rev-vdW-DF2": [-0.31, 8.8, 9.6, 10.2], "r²SCAN+rVV10": [-0.16, 0.47, 7.8, 8.8, 9.5], "optB88-vdW": [-0.51, 0.21, 10.7, 11.1, 11.5], "RPBE": [-1.31, 0.09, 11.9, 12.1, 12.3], "bonds_at_the_saddle": "Ni–C 2.59 Å", "log10_prefactor": 13.0}, {"step": "Ni(EtCp)* → Ni* + (EtCp)*", "note": "Its top is the highest of several saddles.", "rev-vdW-DF2": [0.25, 0.63, 6.3, 7.3, 8.1], "r²SCAN+rVV10": [0.35, 0.67, 5.9, 6.9, 7.7], "optB88-vdW": [0.36, 0.71, 5.4, 6.6, 7.4], "RPBE": [0.85, 1.39, -1.8, 0.6, 2.4], "bonds_at_the_saddle": "Ni–C 2.78 Å", "log10_prefactor": 12.9}, {"step": "(EtCp)* → cyclo[C(CHCH3)CHCHCHCH]* + H*", "rev-vdW-DF2": [-0.3, 0.35, 10.4, 10.8, 11.1], "r²SCAN+rVV10": [-0.27, 0.36, 10.3, 10.7, 11.0], "optB88-vdW": [-0.25, 0.43, 9.5, 10.1, 10.5], "RPBE": [0.04, 0.65, 7.2, 8.2, 8.8], "bonds_at_the_saddle": "C–H 1.45 Å", "log10_prefactor": 13.9}, {"step": "cyclo[C(CHCH3)CHCHCHCH]* → cyclo[C(CHCH2)CHCHCHCH]* + H*", "times": "2", "rev-vdW-DF2": [-0.19, 0.54, 8.6, 9.3, 9.9], "r²SCAN+rVV10": [0.45, 9.5, 10.1, 10.6], "optB88-vdW": [-0.06, 0.68, 7.0, 8.1, 8.8], "RPBE": [0.11, 0.76, 6.2, 7.4, 8.2], "bonds_at_the_saddle": "C–H 1.42 Å", "log10_prefactor": 14.1}, {"step": "cyclo[C(CHCH2)CHCHCHCH]* → cyclo[C(CHCH)CHCHCHCH]* + H*", "times": "2", "rev-vdW-DF2": [-0.01, 0.61, 7.6, 8.6, 9.3], "r²SCAN+rVV10": [-0.03, 0.65, 7.2, 8.2, 8.9], "optB88-vdW": [0.05, 0.68, 6.9, 8.0, 8.7], "RPBE": [0.09, 0.71, 6.6, 7.7, 8.5], "bonds_at_the_saddle": "C–H 1.73 Å", "log10_prefactor": 14.0}, {"step": "cyclo[C(CHCH)CHCHCHCH]* → cyclo[C(CHC)CHCHCHCH]* + H*", "times": "2", "rev-vdW-DF2": [-0.04, 0.58, 8.1, 9.0, 9.6], "r²SCAN+rVV10": [0.05, 0.62, 7.6, 8.6, 9.3], "optB88-vdW": [-0.01, 0.61, 7.7, 8.7, 9.4], "RPBE": [0.02, 0.64, 7.4, 8.4, 9.2], "bonds_at_the_saddle": "C–H 1.77 Å", "log10_prefactor": 14.1}, {"step": "cyclo[C(CHC)CHCHCHCH]* → CHCHCHCHCCHC*", "times": "2", "rev-vdW-DF2": [0.61, 0.86, 4.5, 6.0, 7.1], "r²SCAN+rVV10": [0.55, 0.95, 3.5, 5.2, 6.4], "optB88-vdW": [0.67, 0.94, 3.7, 5.4, 6.5], "RPBE": [0.71, 0.96, 3.5, 5.2, 6.4], "bonds_at_the_saddle": "C–C 2.02 Å", "log10_prefactor": 13.6}, {"step": "CHCHCHCHCCHC* → CCHCHCHCCHC* + H*", "times": "2", "rev-vdW-DF2": [-0.1, 0.5, 8.9, 9.7, 10.3], "r²SCAN+rVV10": [-0.09, 0.49, 8.9, 9.7, 10.3], "optB88-vdW": [-0.1, 0.52, 8.6, 9.5, 10.1], "RPBE": [-0.09, 0.53, 8.5, 9.4, 10.0], "bonds_at_the_saddle": "C–H 1.70 Å", "log10_prefactor": 14.1}, {"step": "CCHCHCHCCHC* → CCHCHCHC* + CHC*", "times": "2", "rev-vdW-DF2": [-0.25, 0.89, 4.8, 6.4, 7.5], "r²SCAN+rVV10": [-0.1, 1.02, 3.4, 5.2, 6.5], "optB88-vdW": [-0.3, 0.86, 5.1, 6.7, 7.7], "RPBE": [-0.55, 0.64, 7.4, 8.5, 9.3], "bonds_at_the_saddle": "C–C 1.98 Å", "log10_prefactor": 14.2}, {"step": "CCHCHCHC* → CCHCCHC* + H*", "times": "12", "rev-vdW-DF2": [0.67, 1.23, 1.3, 3.4, 4.8], "r²SCAN+rVV10": [0.57, 1.12, 2.5, 4.3, 5.6], "optB88-vdW": [0.84, 1.42, -0.7, 1.6, 3.3], "RPBE": [1.11, 1.68, -3.4, -0.6, 1.4], "bonds_at_the_saddle": "C–H 1.69 Å", "log10_prefactor": 14.2}, {"step": "CCHCCHC* → CCHC* + CHC*", "times": "2", "rev-vdW-DF2": [0.48, 1.47, -1.6, 1.1, 3.0], "r²SCAN+rVV10": [0.52, 1.54, -2.3, 0.5, 2.5], "optB88-vdW": [0.52, 1.48, -1.6, 1.1, 2.9], "RPBE": [0.51, 1.53, -2.2, 0.6, 2.6], "bonds_at_the_saddle": "C–C 2.15 Å", "log10_prefactor": 14.0}, {"step": "CCHC* → CHC* + C*", "times": "2", "rev-vdW-DF2": [0.23, 1.26, 0.3, 2.6, 4.2], "r²SCAN+rVV10": [0.21, 1.19, 1.1, 3.3, 4.8], "optB88-vdW": [0.25, 1.28, 0.1, 2.5, 4.1], "RPBE": [0.34, 1.33, -0.3, 2.1, 3.8], "bonds_at_the_saddle": "C–C 2.03 Å", "log10_prefactor": 13.8}, {"step": "2 C* → C2*", "rev-vdW-DF2": [-0.36, 1.11, 1.7, 3.7, 5.2], "r²SCAN+rVV10": [-0.66, 1.13, 1.5, 3.5, 5.0], "optB88-vdW": [-0.37, 1.12, 1.6, 3.6, 5.1], "RPBE": [-0.51, 1.05, 2.4, 4.3, 5.6], "bonds_at_the_saddle": "C–C 2.00 Å", "log10_prefactor": 13.5}, {"step": "C2* + H* → CHC*", "rev-vdW-DF2": [-0.51, 0.79, 5.5, 6.9, 7.9], "r²SCAN+rVV10": [-0.42, 0.86, 4.7, 6.3, 7.4], "optB88-vdW": [-0.53, 0.82, 5.1, 6.6, 7.6], "RPBE": [-0.57, 0.78, 5.6, 7.0, 7.9], "bonds_at_the_saddle": "C–H 1.46 Å", "log10_prefactor": 13.8}, {"step": "CHC* + H* → C2H2*", "times": "7", "rev-vdW-DF2": [-0.31, 0.82, 5.1, 6.6, 7.7], "r²SCAN+rVV10": [-0.29, 0.84, 4.9, 6.5, 7.6], "optB88-vdW": [-0.34, 0.83, 4.9, 6.5, 7.6], "RPBE": [-0.39, 0.85, 4.8, 6.3, 7.5], "bonds_at_the_saddle": "C–H 1.77 Å", "log10_prefactor": 13.8}, {"step": "C2H2* + H* → CH2CH*", "times": "7", "rev-vdW-DF2": [0.68, 0.93, 3.0, 4.7, 6.0], "r²SCAN+rVV10": [0.66, 0.91, 3.1, 4.8, 6.0], "optB88-vdW": [0.59, 0.93, 3.0, 4.7, 6.0], "RPBE": [0.53, 0.88, 3.4, 5.1, 6.3], "bonds_at_the_saddle": "C–H 1.27 Å", "log10_prefactor": 12.9}, {"step": "CH2CH* + H* → C2H4*", "times": "7", "rev-vdW-DF2": [-0.02, 0.58, 7.2, 8.3, 9.1], "r²SCAN+rVV10": [-0.04, 0.58, 7.2, 8.4, 9.1], "optB88-vdW": [-0.08, 0.58, 7.1, 8.3, 9.1], "RPBE": [-0.13, 0.57, 7.3, 8.4, 9.2], "bonds_at_the_saddle": "C–H 1.75 Å", "log10_prefactor": 13.4}, {"step": "C2H4* → C2H4(g)", "times": "7", "rev-vdW-DF2": [1.1, 1.1, 5.0, 7.0, 8.3], "r²SCAN+rVV10": [1.29, 1.29, 3.0, 5.3, 6.9], "optB88-vdW": [1.01, 1.01, 5.9, 7.8, 9.0], "RPBE": [0.24, 0.24, 13.0, 13.1, 13.1], "log10_prefactor": 16.7}, {"step": "Ni* → Ni(s)", "reaction_energy_eV": {"rev-vdW-DF2": -1.17, "r²SCAN+rVV10": -1.26, "optB88-vdW": -1.11, "RPBE": -1.05}}]}, {"dose": "(CH3)2NNH2", "sum": "5/3 (CH3)2NNH2(g) + 10 CCHCCHC* → 10 CCHCHCHC* + 10/3 HCN(g)", "steps": [{"step": "(CH3)2NNH2(g) → (CH3)2NNH2*", "times": "5/3", "rev-vdW-DF2": [-1.42, 0.0, 5.0, 5.0, 4.9], "r²SCAN+rVV10": [-1.64, 0.0, 5.0, 5.0, 4.9], "optB88-vdW": [-1.47, 0.0, 5.0, 5.0, 4.9], "RPBE": [-0.17, 0.0, 1.2, 1.1, 1.1]}, {"step": "(CH3)2NNH2* → CH3N(CH2)NH2* + H*", "times": "5/3", "rev-vdW-DF2": [-0.1, 0.77, 6.6, 7.7, 8.6], "r²SCAN+rVV10": [-0.17, 0.9, 5.2, 6.6, 7.6], "optB88-vdW": [-0.01, 0.85, 5.7, 7.0, 8.0], "RPBE": [0.12, 0.79, 6.3, 7.5, 8.4], "bonds_at_the_saddle": "C–H 1.57 Å", "log10_prefactor": 14.5}, {"step": "CH3N(CH2)NH2* → CH3N(CH)NH2* + H*", "times": "5/3", "rev-vdW-DF2": [-0.13, 0.59, 8.2, 9.0, 9.7], "r²SCAN+rVV10": [0.07, 0.65, 7.6, 8.6, 9.3], "optB88-vdW": [-0.06, 0.69, 7.1, 8.2, 8.9], "RPBE": [-0.24, 0.71, 6.9, 8.0, 8.7], "bonds_at_the_saddle": "C–H 1.66 Å", "log10_prefactor": 14.2}, {"step": "CH3N(CH)NH2* → CH3NCH* + NH2*", "times": "5/3", "rev-vdW-DF2": [-1.4, 0.33, 9.8, 10.3, 10.6], "r²SCAN+rVV10": [-1.59, 0.26, 10.5, 10.8, 11.1], "optB88-vdW": [-1.41, 0.3, 10.1, 10.6, 10.9], "RPBE": [-1.19, 0.52, 7.7, 8.6, 9.2], "bonds_at_the_saddle": "N–N 1.87 Å", "log10_prefactor": 13.1}, {"step": "CH3NCH* → CH3NC* + H*", "times": "5/3", "rev-vdW-DF2": [-0.2, 0.76, 6.9, 8.1, 9.0], "r²SCAN+rVV10": [-0.06, 0.74, 7.0, 8.2, 9.1], "optB88-vdW": [-0.19, 0.78, 6.6, 7.9, 8.8], "RPBE": [-0.41, 0.69, 7.6, 8.7, 9.5], "bonds_at_the_saddle": "C–H 1.55 Å", "log10_prefactor": 14.8}, {"step": "CH3NC* → CH2NC* + H*", "times": "5/3", "rev-vdW-DF2": [0.39, 1.15, 0.5, 2.3, 3.6], "r²SCAN+rVV10": [0.45, 1.07, 1.3, 3.0, 4.2], "optB88-vdW": [0.44, 1.26, -0.7, 1.3, 2.8], "RPBE": [0.52, 1.57, -4.0, -1.4, 0.5], "bonds_at_the_saddle": "C–H 1.58 Å", "log10_prefactor": 12.4}, {"step": "CH2NC* → CHNC* + H*", "times": "5/3", "rev-vdW-DF2": [0.15, 0.7, 5.9, 7.0, 7.7], "r²SCAN+rVV10": [0.01, 0.5, 8.1, 8.7, 9.2], "optB88-vdW": [0.28, 0.85, 4.4, 5.7, 6.6], "RPBE": [0.62, 1.15, 1.2, 3.1, 4.4], "bonds_at_the_saddle": "C–H 1.67 Å", "log10_prefactor": 13.1}, {"step": "CHNC* → CN* + CH*", "times": "5/3", "rev-vdW-DF2": [-0.69, 0.4, 9.3, 10.0, 10.5], "r²SCAN+rVV10": [-0.89, 0.4, 9.3, 10.0, 10.6], "optB88-vdW": [-0.71, 9.5, 10.2, 10.7], "RPBE": [-0.67, 9.5, 10.2, 10.7], "bonds_at_the_saddle": "N–C 1.82 Å", "log10_prefactor": 13.5}, {"step": "NH2* → NH* + H*", "times": "5/3", "rev-vdW-DF2": [0.74, 7.2, 8.2, 9.0], "r²SCAN+rVV10": [-0.31, 0.8, 6.5, 7.7, 8.5], "optB88-vdW": [-0.32, 0.82, 6.3, 7.5, 8.3], "RPBE": [-0.23, 0.87, 5.7, 7.0, 8.0], "bonds_at_the_saddle": "N–H 1.36 Å", "log10_prefactor": 14.7}, {"step": "NH* → H* + N*", "times": "5/3", "rev-vdW-DF2": [0.29, 1.37, 0.8, 3.1, 4.7], "r²SCAN+rVV10": [0.36, 1.47, -0.3, 2.2, 3.9], "optB88-vdW": [0.32, 1.43, 0.2, 2.6, 4.3], "RPBE": [0.35, 1.4, 0.5, 2.8, 4.4], "bonds_at_the_saddle": "N–H 1.39 Å", "log10_prefactor": 15.1}, {"step": "CCHCCHC* + H* → CCHCHCHC*", "times": "10", "rev-vdW-DF2": [-0.67, 0.56, 7.3, 8.4, 9.1], "r²SCAN+rVV10": [-0.57, 0.55, 7.4, 8.4, 9.2], "optB88-vdW": [-0.84, 0.58, 7.1, 8.2, 8.9], "RPBE": [-1.11, 0.56, 7.3, 8.3, 9.1], "bonds_at_the_saddle": "C–H 1.69 Å", "log10_prefactor": 13.3}, {"step": "CN* + H* → HCN*", "times": "5/3", "rev-vdW-DF2": [-0.07, 1.0, 3.3, 5.2, 6.5], "r²SCAN+rVV10": [0.06, 1.1, 2.3, 4.3, 5.7], "optB88-vdW": [-0.07, 1.02, 3.1, 5.0, 6.3], "RPBE": [-0.09, 1.0, 3.3, 5.2, 6.5], "bonds_at_the_saddle": "C–H 1.66 Å", "log10_prefactor": 13.9}, {"step": "CH* + N* → HCN*", "times": "5/3", "rev-vdW-DF2": [-0.06, 1.17, 0.8, 3.0, 4.5], "r²SCAN+rVV10": [-0.3, 1.12, 1.3, 3.4, 4.9], "optB88-vdW": [-0.04, 1.19, 0.6, 2.8, 4.4], "RPBE": [-0.07, 1.19, 0.6, 2.9, 4.4], "bonds_at_the_saddle": "C–N 1.84 Å", "log10_prefactor": 13.3}, {"step": "HCN* → HCN(g)", "times": "10/3", "rev-vdW-DF2": [1.7, 1.7, -0.9, 2.2, 4.3], "r²SCAN+rVV10": [1.92, 1.92, -3.2, 0.3, 2.7], "optB88-vdW": [1.55, 1.55, 0.7, 3.5, 5.4], "RPBE": [0.83, 0.83, 8.3, 9.8, 10.8], "log10_prefactor": 17.1}]}]}, "competing_reactions": {"fastest_steps_of_each_reactant_and_ligand": {"Ni(EtCp)2*": [{"step": "Ni(EtCp)2* → Ni(cyclo[C(CHCH3)CHCHCHCH])(EtCp)* + H*", "values": "as above"}, {"step": "Ni(EtCp)2* + H* → Ni(EtCp)* + EtCpH*", "note": "Its top isn't a converged saddle, but is held where a learned potential's was.", "rev-vdW-DF2": [-1.13, 9.0, 9.7, 10.2], "r²SCAN+rVV10": [-1.09, 0.27, 10.2, 10.7, 11.0], "optB88-vdW": [-1.18, 0.39, 8.9, 9.6, 10.1], "RPBE": [-0.79, 0.63, 6.4, 7.5, 8.3], "log10_prefactor": 13.1}, {"step": "Ni(EtCp)2* → Ni(EtCp)* + (EtCp)*", "note": "Its top isn't a converged saddle, but is held where a learned potential's was.", "rev-vdW-DF2": [-1.78, 0.51, 7.3, 8.1, 8.7], "r²SCAN+rVV10": [-1.74, 0.47, 7.8, 8.5, 9.0], "optB88-vdW": [-1.75, 0.6, 6.3, 7.3, 8.0], "RPBE": [-1.42, 1.02, 1.9, 3.7, 4.9], "log10_prefactor": 12.6}, {"step": "Ni(EtCp)2* → Ni(EtCp)2(g)", "rev-vdW-DF2": [2.01, 2.01, -2.1, 1.6, 4.1], "r²SCAN+rVV10": [1.93, 1.93, -1.3, 2.2, 4.7], "optB88-vdW": [2.01, 2.01, -2.2, 1.5, 4.1], "RPBE": [-0.13, 0.0, 13.0, 13.1, 13.1], "log10_prefactor": 19.2}], "(CH3)2NNH2*": [{"step": "(CH3)2NNH2* → CH3N(CH2)NH2* + H*", "values": "as above"}, {"step": "(CH3)2NNH2* → (CH3)2NNH2(g)", "rev-vdW-DF2": [1.42, 1.42, 3.5, 6.0, 7.6], "r²SCAN+rVV10": [1.64, 1.64, 1.2, 4.0, 6.0], "optB88-vdW": [1.47, 1.47, 3.0, 5.5, 7.3], "RPBE": [0.17, 0.17, 13.0, 13.1, 13.1], "log10_prefactor": 18.4}], "(EtCp)*": [{"step": "(EtCp)* → cyclo[C(CHCH3)CHCHCHCH]* + H*", "values": "as above"}]}, "the_precursor_alone": {"about": "One dose and purge of the precursor on the clean face at 400 °C, in rev-vdW-DF2's simulation.", "gases_given_off_less_taken_up_per_nm2": {"H2(g)": 8.6, "Ni(EtCp)2(g)": -1.8}, "left_on_each_nm2": {"CCHCHCHC*": 4.9, "CCHCCHC*": 0.082}, "one_of_its_routes": "Ni(EtCp)2(g) → Ni(s) + 14/5 CCHCHCHC* + 24/5 H2(g)", "steps": [{"step": "Ni(EtCp)2(g) → Ni(EtCp)2*", "values": "as above"}, {"step": "Ni(EtCp)2* → Ni(cyclo[C(CHCH3)CHCHCHCH])(EtCp)* + H*", "values": "as above"}, {"step": "Ni(cyclo[C(CHCH3)CHCHCHCH])(EtCp)* → Ni(EtCp)* + cyclo[C(CHCH3)CHCHCHCH]*", "values": "as above"}, {"step": "Ni(EtCp)* → Ni* + (EtCp)*", "values": "as above"}, {"step": "(EtCp)* → cyclo[C(CHCH3)CHCHCHCH]* + H*", "values": "as above"}, {"step": "cyclo[C(CHCH3)CHCHCHCH]* → cyclo[C(CHCH2)CHCHCHCH]* + H*", "times": "2", "values": "as above"}, {"step": "cyclo[C(CHCH2)CHCHCHCH]* → cyclo[C(CHCH)CHCHCHCH]* + H*", "times": "2", "values": "as above"}, {"step": "cyclo[C(CHCH)CHCHCHCH]* → cyclo[C(CHC)CHCHCHCH]* + H*", "times": "2", "values": "as above"}, {"step": "cyclo[C(CHC)CHCHCHCH]* → CHCHCHCHCCHC*", "times": "2", "values": "as above"}, {"step": "CHCHCHCHCCHC* → CCHCHCHCCHC* + H*", "times": "2", "values": "as above"}, {"step": "CCHCHCHCCHC* → CCHCHCHC* + CHC*", "times": "2", "values": "as above"}, {"step": "CHC* → CH* + C*", "times": "2/5", "rev-vdW-DF2": [0.44, 1.3, -0.6, 1.7, 3.4], "r²SCAN+rVV10": [0.66, 1.51, -2.8, -0.1, 1.8], "optB88-vdW": [0.42, 1.31, -0.7, 1.6, 3.3], "RPBE": [0.5, 1.35, -1.1, 1.3, 3.1], "bonds_at_the_saddle": "C–C 1.96 Å", "log10_prefactor": 13.2}, {"step": "CH* → C* + H*", "times": "2/5", "rev-vdW-DF2": [0.43, 1.3, 0.7, 3.0, 4.5], "r²SCAN+rVV10": [0.42, 1.27, 1.0, 3.2, 4.7], "optB88-vdW": [0.48, 1.36, 0.1, 2.5, 4.1], "RPBE": [0.58, 1.43, -0.7, 1.8, 3.5], "bonds_at_the_saddle": "C–H 1.73 Å", "log10_prefactor": 14.4}, {"step": "CHC* + C* → CCHC*", "times": "4/5", "rev-vdW-DF2": [-0.23, 1.04, 2.1, 4.0, 5.4], "r²SCAN+rVV10": [-0.21, 0.98, 2.7, 4.5, 5.8], "optB88-vdW": [-0.25, 1.03, 2.1, 4.1, 5.4], "RPBE": [-0.34, 0.99, 2.5, 4.4, 5.7], "bonds_at_the_saddle": "C–C 2.03 Å", "log10_prefactor": 13.1}, {"step": "CCHC* + CHC* → CCHCCHC*", "times": "4/5", "rev-vdW-DF2": [-0.48, 0.99, 2.5, 4.4, 5.7], "r²SCAN+rVV10": [-0.52, 1.02, 2.3, 4.2, 5.5], "optB88-vdW": [-0.52, 0.96, 2.9, 4.7, 6.0], "RPBE": [-0.51, 1.02, 2.2, 4.1, 5.5], "bonds_at_the_saddle": "C–C 2.15 Å", "log10_prefactor": 13.1}, {"step": "CCHCCHC* + H* → CCHCHCHC*", "times": "4/5", "values": "as above"}, {"step": "2 H* → H2*, with no saddle by assumption", "times": "24/5", "note": "Many starts of H2* fell apart as they relaxed on the learned potential PET-MAD, so the simulation lets it split and rejoin with no saddle, beside any path that has one. DFT didn't test that.", "reaction_energy_eV": {"rev-vdW-DF2": 0.82, "r²SCAN+rVV10": 0.85, "optB88-vdW": 0.79, "RPBE": 0.76}}, {"step": "H2* → H2(g)", "times": "24/5", "rev-vdW-DF2": [0.26, 0.26, 11.8, 12.2, 12.4], "r²SCAN+rVV10": [0.35, 0.35, 10.9, 11.4, 11.7], "optB88-vdW": [0.2, 0.2, 12.5, 12.7, 12.9], "RPBE": [0.0, 0.0, 13.0, 13.1, 13.1], "log10_prefactor": 14.4}, {"step": "Ni* → Ni(s)", "values": "as above"}]}, "by_thermodynamics": {"about": "Each reactant's most favourable overall reaction by itself or with the film, whatever its rate, among the calculated solids and this network's gases, by rev-vdW-DF2's free energy at 300 °C.", "Ni(EtCp)2": {"reaction": "Ni(EtCp)2(g) → Ni(s) + 19/2 C(s) + 9/2 CH4(g)", "electronic energy, and free energy at 200, 300 and 400 °C with each gas at 1 bar, in eV": {"rev-vdW-DF2": [-5.77, -7.82, -8.19, -8.54], "r²SCAN+rVV10": [-5.61, -7.66, -8.03, -8.39], "optB88-vdW": [-5.9, -7.95, -8.33, -8.68], "RPBE": [-4.84, -6.89, -7.26, -7.62]}, "agreement": "The functionals agree on the sign at 300 °C, where they differ by up to 1.07 eV, or 13% of its mean size."}, "(CH3)2NNH2": {"reaction": "(CH3)2NNH2(g) → N2(g) + 2 CH4(g)", "electronic energy, and free energy at 200, 300 and 400 °C with each gas at 1 bar, in eV": {"rev-vdW-DF2": [-1.71, -3.26, -3.54, -3.81], "r²SCAN+rVV10": [-1.76, -3.32, -3.59, -3.87], "optB88-vdW": [-1.83, -3.38, -3.66, -3.94], "RPBE": [-2.3, -3.86, -4.13, -4.41]}, "agreement": "The functionals agree on the sign at 300 °C, where they differ by up to 0.59 eV, or 16% of its mean size."}}, "decomposition_in_the_gas": {"method": "Single points in Gaussian bases in our DFT code, on PBE0-D3(BJ) structures, for the single steps that a search with the learned potential OrbMol-v2 found likeliest. Saddles have transition-state theory's rates, and bonds that break without one a ceiling, from rejoining at every collision. The rates are for 10 Pa of the vapour in 100 Pa of N2, and are forward ones alone, so less is lost where the products rejoin. Surfaces, chains and routes of several steps aren't counted, and can be far faster. Against 5 measured rates of silanes' and aluminium alkyls' eliminations at high pressure, the rates were off by a mean factor of 18.1 in ωB97M-V, 19.8 in PBE0-D3(BJ) and 86.0 in r²SCAN-D4. As free-energy barriers, in ωB97M-V, 8 differences between them of over 0.2 eV (0.68 on average) were 29% off, and 100% had the right sign. So ωB97M-V missed our pass mark (tenfold, with differences under 50% off and 85% right in sign). No transition metal's rate was checked, nor the slowing at low pressure. These rates aren't in the simulation.", "Ni(EtCp)2": {"fastest_at_400_°C": "Ni(EtCp)2 → NiH(EtCp) + cyclo[C(CHCH3)CHCHCHCH]", "log10 of a ceiling on the calculated channels' forward rate per second at 200, 300 and 400 °C": {"ωB97M-V": [-12.8, -8.1, -4.6], "PBE0-D3(BJ)": [-11.4, -7.0, -3.7], "r²SCAN-D4": [-8.5, -4.0, -0.8], "ωB97M(2)": [-11.2, -6.0, -2.4]}}, "(CH3)2NNH2": {"fastest_at_400_°C": "(CH3)2NNH2 → N(CH3)2 + NH2", "log10 of a ceiling on the calculated channels' forward rate per second at 200, 300 and 400 °C": {"ωB97M-V": [-9.6, -4.9, -1.7], "PBE0-D3(BJ)": [-8.5, -4.0, -1.1], "r²SCAN-D4": [-6.3, -2.5, 0.1], "ωB97M(2)": [-10.2, -5.3, -2.0], "CCSD(T)": [-9.4, -4.7, -1.6]}}}}, "simulated_growth": {"about": "Simulated every 25 °C. Growth is the metal's atoms a nm² in the last cycle, and counts from 0.15. It's unlimited, as in chemical vapour deposition, if it's over 30 or if a dose of the precursor by itself still deposits over a quarter as much after 200 to 1,900 s of it, on the shared steps, which lack any traps or routes that this cycle's add. That deposit may then still be changing, by tenfold or more. What one reactant deposits otherwise is named at about that share, and etching is a net loss of the metal. Such rates assume an endless supply of gas. Self-limited growth needn't be saturated, since the cycle may clear the residues that stop a reactant by itself. A window is where growth is self-limited, the metal's share of the deposit is within 9 at.% of the film's, the precursor doesn't go on depositing with its residues, and no foreign solid is named. One is named only if it's favoured at the end of every dose (in unlimited growth, of the precursor's), among the elements and the incomplete set of compounds, nearly all binary, that were calculated. The face also has to hold over one atom a nm² of each of its foreign elements, even if only in whole ligands, so a solid may be favoured within a window too. Of several, the one that gains most for each of its atoms is named, though another may be more stable. Where the cycles swing, and no solid passes that test in all of them, one that passes it in over half of them is named. All four functionals put every checked deposition from a halide, a carbonyl or RuO4 too far uphill, by about half of its enthalpy's mean size, so a lack of growth, or etching, may be false even where they agree.", "doubt": "The precursor's carbon has no sink in the model's main runs, so any that stays shuts the face, and limits the growth by assumption. A lack of deposition by the precursor alone, or a window's upper end, is therefore no sign that it's stable. In the other limit, if its carbon can also become graphite with no barrier, which may be too easy, the precursor alone first goes on depositing at 350 °C in rev-vdW-DF2. Only bare C atoms and chains become graphite, so any other fragments can jam the face, and delay that by over 100 K.", "rev-vdW-DF2": {"outcomes": {"50 to 650 °C": "no growth of Ni, with solid C favoured"}, "°C": [100, 150, 200, 250, 300, 350, 400], "Ni in a cycle": [0, 0, 0, 0, 0, 0, 0], "Ni from the precursor alone, with no sink for its carbon": [0, 0, 0, 0, 0, 0, 0], "Ni from the precursor alone, if its residues can form solids, and its carbon graphite, with no barrier": [0, 0, 0, 0, 0, 2.5, 3.4], "where_the_layer_swings_from_cycle_to_cycle_so_that_the_last_ones'_mean_is_given": "475 to 650 °C", "C left in broken ligands by its first dose": [21, 21, 20, 25, 25, 25, 25], "at_400_°C_where_the_cycles_give_no_growth": {"left_on_each_nm2": {"CCHCHCHC*": 4.8, "CCHCCHC*": 0.1}}}, "r²SCAN+rVV10": {"outcomes": {"50 to 650 °C": "no growth of Ni, with solid C favoured"}, "°C": [100, 150, 200, 250, 300, 350, 400], "Ni in a cycle": [0, 0, 0, 0, 0, 0, 0], "Ni from the precursor alone, with no sink for its carbon": [0, 0, 0, 0, 0, 0, 0], "Ni from the precursor alone, if its residues can form solids, and its carbon graphite, with no barrier": [0, 0, 0, 0, 0, 2.5, 4.6], "where_the_layer_swings_from_cycle_to_cycle_so_that_the_last_ones'_mean_is_given": "500 to 650 °C", "C left in broken ligands by its first dose": [21, 21, 21, 25, 25, 25, 24], "at_400_°C_where_the_cycles_give_no_growth": {"left_on_each_nm2": {"CCHCHCHC*": 4.7, "CCHCCHC*": 0.11, "CCHC(CHC)CHC*": 0.085}}}, "optB88-vdW": {"outcomes": {"50 to 650 °C": "no growth of Ni, with solid C favoured"}, "°C": [100, 150, 200, 250, 300, 350, 400], "Ni in a cycle": [0, 0, 0, 0, 0, 0, 0], "Ni from the precursor alone, with no sink for its carbon": [0, 0, 0, 0, 0, 0, 0], "Ni from the precursor alone, if its residues can form solids, and its carbon graphite, with no barrier": [0, 0, 0, 0, 0, 2.5, 2.8], "where_the_layer_swings_from_cycle_to_cycle_so_that_the_last_ones'_mean_is_given": "425 to 575 and 625 to 650 °C", "C left in broken ligands by its first dose": [21, 20, 19, 25, 25, 25, 25], "at_400_°C_where_the_cycles_give_no_growth": {"left_on_each_nm2": {"CCHCHCHC*": 5.0}, "most_limiting_step": "Ni(EtCp)2* → Ni(EtCp)* + (EtCp)*, in the dose and purge of Ni(EtCp)2. Its barrier on the bare face is 0.60 eV. Made ten times faster both ways, it raises the growth a few cycles later from 1.9e-06 to 1.9e-05, the most of 21 tried that pile up no residue. Over the last 20 of 200 more cycles the mean growth is 1.8e-05 with that haste, and 1.9e-06 without."}}, "RPBE": {"outcomes": {"50 to 650 °C": "no growth of Ni"}, "°C": [100, 150, 200, 250, 300, 350, 400], "Ni in a cycle": [0, 0, 0, 0, 0, 0, 0], "Ni from the precursor alone, with no sink for its carbon": [0, 0, 0, 0, 0, 0, 0], "Ni from the precursor alone, if its residues can form solids, and its carbon graphite, with no barrier": [0, 0, 0, 0, 0, 0, 0], "C left in broken ligands by its first dose": [0, 0, 0, 0, 0, 0, 0], "at_400_°C_where_the_cycles_give_no_growth": {"left_on_each_nm2": {}, "most_limiting_step": "Ni(EtCp)2* → Ni(cyclo[C(CHCH3)CHCHCHCH])(EtCp)* + H*, in the dose and purge of Ni(EtCp)2. Its barrier on the bare face is 0.79 eV. Made ten times faster both ways, it raises the growth a few cycles later from 1.4e-07 to 1.4e-06, the most of 27 tried that pile up no residue. Over the last 20 of 200 more cycles the mean growth is 1.4e-06 with that haste, and 1.4e-07 without."}}, "rev-vdW-DF2, if every adsorbate crowds every other": {"50 to 650 °C": "no growth of Ni, with solid C favoured"}}, "one_simulated_cycle": {"about": "Cycle 100 of rev-vdW-DF2's simulation at 400 °C, on each nm². Only the largest amounts are given.", "doses": [{"dose": "Ni(EtCp)2", "gases_given_off_less_taken_up": {}, "left_after_its_purge": {"CCHCHCHC*": 4.8, "CCHCCHC*": 0.1}}, {"dose": "(CH3)2NNH2", "gases_given_off_less_taken_up": {}, "left_after_its_purge": {"CCHCHCHC*": 4.8, "CCHCCHC*": 0.1}}]}, "simulated_window_up_to_400_°C": {"rev-vdW-DF2": "none", "r²SCAN+rVV10": "none", "optB88-vdW": "none", "RPBE": "none", "agreement": "No functional has one.", "rev-vdW-DF2, if every adsorbate crowds every other": "none"}}